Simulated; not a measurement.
{"material": "amorphous C₄₈B₂₆N₂₆ at 3.254 g/cm³", "family": "covalent amorphous films", "design": {"base": "C", "second": "B", "second_percent": 26, "third": "N", "third_percent": 26, "fourth": null, "fourth_percent": 0, "packing": 91}, "nominal_atomic_percent": {"B": 26.0, "C": 48.0, "N": 26.0}, "method": "One cell of this glass, which learned potentials quenched from the melt and DFT then relaxed. One cell's values scatter about the glass's. Springs hindered gas molecules from forming while it was hot, and where there is Si they also hinder any O from bonding to C or H. The density is an input. So fast a quench leaves far more dangling bonds than a real film has, and the composition may really crystallise or unmix. VASP then calculated the cells in r²SCAN+rVV10 at one k-point, without spin. A cell counts as relaxed if no force is over 0.15 eV/Å. A learned potential proposes how the ions follow a strain or a field, and directions in which it slides are pinned. That can leave one cell's modulus a fifth too high. The moduli are Voigt's averages, an upper bound. Neighbours are counted within 0.4 Å of the sum of their covalent radii but not across four-membered rings, and their means are over the atoms other than hydrogen. The mean bond length averages each kind of bond's median, and leaves out bonds to hydrogen. The formation energy is from the elements' crystals and molecules, whose runs had their own cutoff and k-meshes, with no correction. The electrons' responses are plain r²SCAN's. The spectrum is of independent electrons on a finer mesh, with the empty bands raised by HSE06's shift. The index is at 633 nm, from ε∞ in a finite field, with that spectrum's dispersion. A defect's absorption can pull a cell's index below √ε∞.", "check_against_measurements": {"summary": "Against measurements on deposited films, at their measured densities, this method's mean error, and its root-mean-square error in a change, were: Young's modulus 15% high and 31% (9 cases, and 4 with no value); index 31% high and 76% (10 cases, and 7 with no value); dielectric constant κ 4% low and 23% (13 cases, and 1 with no value). Over amorphous materials of all sorts, they were 1% high and 2% for 50 bond lengths, and 1% high and 13% for 53 coordination numbers. The index did no better than predicting no change. No formation energy or thermal conductivity was compared.", "properties": {"Young's modulus": {"bar": "missed, with an error in a change of 31%, against a bar of 22% and 143% for predicting no change", "least_change_taken_as_resolved": "37%"}, "dielectric constant κ": {"bar": "missed, with an error in a change of 23%, against a bar of 15% and 40% for predicting no change", "least_change_taken_as_resolved": "27%"}, "mean bond length": {"bar": "missed, with an error in a change of 2.7% among films, against a bar of 2% and 22% for predicting no change", "least_change_taken_as_resolved": "4%"}, "mean coordination number": {"bar": "missed, with an error in a change of 13% (15% among films), against a bar of 10% and 69% for predicting no change", "least_change_taken_as_resolved": "17%"}}, "failed": {"refractive index": "an error in a change of 76%, against a bar of 3.5% and 18% for predicting no change"}}, "atoms_in_the_cell": {"B": 26, "C": 48, "N": 26}, "density_g_per_cm3": 3.254, "youngs_modulus_gpa": 652.126, "mean_coordination": 3.74, "mean_bond_length_angstrom": 1.53, "formation_energy_ev_per_atom": 0.097, "pressure_gpa": 20.758, "bulk_modulus_gpa": 364.999, "shear_modulus_gpa": 271.216, "failures": [], "structure_from_the_learned_potential": {"cubic_cell_side_angstrom": 8.543, "positions_angstrom": {"B": [[2.331, 6.539, 3.96], [6.656, 0.449, 4.187], [6.903, 4.618, 6.371], [0.121, 2.419, 7.251], [5.79, 8.456, 0.126], [2.458, 3.106, 7.247], [1.748, 1.937, 0.773], [7.227, 7.014, 7.364], [4.01, 3.409, 0.444], [0.448, 0.283, 5.331], [4.555, 1.609, 1.338], [4.143, 7.167, 1.684], [2.302, 7.969, 1.078], [4.695, 1.907, 7.43], [3.766, 7.618, 5.738], [6.83, 1.291, 6.465], [8.419, 7.312, 0.682], [1.682, 3.821, 4.061], [0.844, 4.12, 0.446], [7.245, 5.219, 1.008], [0.984, 0.185, 7.654], [6.665, 3.226, 0.168], [3.414, 0.16, 8.134], [6.517, 7.205, 2.48], [1.25, 5.95, 1.914], [5.335, 2.847, 5.339]], "C": [[5.336, 5.232, 4.401], [7.294, 6.168, 5.985], [7.693, 0.897, 1.734], [0.277, 1.902, 2.027], [3.692, 0.14, 4.538], [0.121, 4.071, 3.79], [3.884, 4.821, 4.681], [2.623, 8.14, 3.608], [3.154, 0.946, 5.733], [6.712, 3.011, 4.462], [4.166, 5.468, 1.872], [2.193, 1.947, 6.047], [5.467, 3.473, 2.548], [1.156, 7.149, 5.856], [3.207, 5.344, 5.933], [2.961, 4.599, 2.356], [3.243, 6.13, 8.173], [2.165, 4.369, 6.335], [8.021, 3.379, 4.89], [0.794, 6.459, 3.263], [3.94, 3.321, 4.755], [2.387, 3.207, 5.32], [0.21, 5.949, 5.54], [6.184, 4.388, 7.744], [5.976, 6.548, 5.106], [5.042, 6.953, 6.346], [0.702, 4.811, 6.471], [0.351, 7.828, 3.092], [5.975, 7.573, 3.974], [5.276, 0.672, 2.427], [8.296, 3.677, 6.25], [8.063, 3.274, 2.423], [6.698, 2.784, 3.023], [7.964, 7.992, 2.068], [0.593, 5.277, 7.938], [5.004, 0.156, 3.854], [5.035, 5.022, 7.869], [7.24, 0.735, 0.234], [1.218, 0.286, 3.702], [7.308, 1.927, 7.911], [4.188, 5.818, 6.983], [1.207, 1.583, 3.025], [1.648, 6.31, 8.087], [5.45, 5.009, 2.715], [3.138, 3.082, 2.538], [6.657, 1.261, 2.786], [0.24, 5.499, 4.142], [2.769, 5.055, 3.718]], "N": [[3.348, 0.092, 6.689], [5.882, 7.551, 7.433], [4.081, 4.992, 0.445], [4.292, 2.88, 3.328], [4.67, 0.928, 8.532], [5.346, 2.995, 1.142], [5.499, 1.804, 6.303], [1.721, 4.687, 1.584], [6.566, 5.731, 2.145], [0.956, 1.248, 6.467], [5.493, 7.92, 1.61], [7.504, 0.603, 5.393], [7.913, 3.908, 1.116], [8.145, 8.321, 8.153], [3.061, 8.062, 2.281], [1.374, 7.381, 7.188], [2.041, 2.613, 3.268], [1.992, 0.6, 0.19], [1.304, 6.9, 0.831], [7.879, 6.055, 8.507], [1.286, 2.888, 8.252], [3.845, 2.989, 7.623], [3.178, 2.42, 1.312], [2.579, 6.633, 5.434], [6.053, 4.2, 5.149], [3.546, 7.328, 0.274]]}}, "structure_relaxed_by_dft": {"cubic_cell_side_angstrom": 8.543, "positions_angstrom": {"B": [[2.32, 6.529, 3.982], [6.818, 0.423, 4.175], [6.912, 4.64, 6.383], [0.118, 2.406, 7.281], [5.806, 8.468, 0.13], [2.506, 3.08, 7.225], [1.954, 1.938, 0.639], [7.237, 7.028, 7.356], [4.052, 3.436, 0.416], [0.488, 0.29, 5.35], [4.568, 1.62, 1.33], [4.139, 7.174, 1.683], [2.334, 7.963, 1.07], [4.72, 1.886, 7.427], [3.764, 7.623, 5.75], [6.805, 1.253, 6.495], [8.435, 7.318, 0.681], [1.677, 3.793, 4.058], [0.853, 4.113, 0.46], [7.236, 5.216, 0.997], [0.997, 0.194, 7.658], [6.681, 3.233, 0.178], [3.451, 0.14, 8.146], [6.536, 7.203, 2.432], [1.236, 5.953, 1.895], [5.324, 2.776, 5.323]], "C": [[5.335, 5.245, 4.386], [7.298, 6.182, 5.987], [7.625, 0.902, 1.771], [0.095, 1.915, 2.193], [3.653, 0.118, 4.547], [0.059, 4.083, 3.792], [3.885, 4.814, 4.667], [2.598, 8.109, 3.59], [3.141, 0.925, 5.743], [6.654, 3.002, 4.498], [4.155, 5.479, 1.89], [2.206, 1.951, 6.056], [5.44, 3.482, 2.555], [1.168, 7.159, 5.85], [3.234, 5.321, 5.937], [2.95, 4.616, 2.348], [3.257, 6.117, 8.17], [2.192, 4.337, 6.34], [7.998, 3.413, 4.925], [0.749, 6.455, 3.242], [3.944, 3.302, 4.721], [2.364, 3.215, 5.28], [0.222, 5.959, 5.551], [6.219, 4.418, 7.768], [5.964, 6.561, 5.135], [5.033, 6.948, 6.351], [0.724, 4.815, 6.472], [0.363, 7.838, 3.072], [5.937, 7.63, 4.049], [5.226, 0.66, 2.433], [8.314, 3.679, 6.271], [7.998, 3.293, 2.46], [6.65, 2.802, 3.054], [7.946, 8.002, 2.081], [0.614, 5.274, 7.942], [4.89, 0.035, 3.796], [5.064, 5.036, 7.879], [7.229, 0.75, 0.263], [1.237, 0.288, 3.637], [7.297, 1.929, 7.907], [4.211, 5.815, 6.98], [1.181, 1.594, 2.927], [1.667, 6.316, 8.084], [5.435, 5.022, 2.73], [3.111, 3.101, 2.508], [6.585, 1.272, 2.829], [0.235, 5.507, 4.135], [2.743, 5.05, 3.717]], "N": [[3.353, 0.087, 6.707], [5.908, 7.576, 7.434], [4.087, 5.009, 0.443], [4.256, 2.868, 3.3], [4.676, 0.925, 0.004], [5.368, 3.014, 1.145], [5.473, 1.713, 6.268], [1.72, 4.704, 1.572], [6.56, 5.732, 2.154], [0.958, 1.246, 6.476], [5.498, 7.923, 1.621], [7.555, 0.587, 5.379], [7.888, 3.894, 1.129], [8.165, 8.353, 8.195], [3.076, 8.094, 2.272], [1.388, 7.383, 7.182], [1.983, 2.673, 3.174], [2.027, 0.597, 0.177], [1.318, 6.918, 0.824], [7.901, 6.053, 8.512], [1.287, 2.866, 8.292], [3.884, 2.985, 7.61], [3.218, 2.434, 1.278], [2.604, 6.623, 5.44], [6.057, 4.216, 5.155], [3.557, 7.32, 0.276]]}}, "run_times": ["melt and quenches on learned NEPs in LAMMPS, and an anneal on PET-MAD-S 1.6, 6 runs (100 atoms): 7,917 to 11,044 s each on 4 vCPUs (AMD EPYC).", "r²SCAN+rVV10 relaxation in VASP, 6 runs (100 atoms): 300 to 1,656 s each on 16 vCPUs (AMD EPYC, Intel Xeon).", "r²SCAN response to a field in VASP, 4 runs (100 atoms): 526 to 1,107 s each on 16 vCPUs (AMD EPYC).", "r²SCAN+rVV10 force constants in VASP, 2 runs (100 atoms): 697 to 781 s each on 16 vCPUs (AMD EPYC).", "r²SCAN+rVV10 elastic constants in VASP, 5 runs (100 atoms): 429 to 1,327 s each on 16 vCPUs (AMD EPYC, Intel Xeon).", "HSE06 levels in VASP, 4 runs (100 atoms): 40 to 257 s each on 16 vCPUs (AMD EPYC, Intel Xeon).", "r²SCAN optical spectrum in VASP, 4 runs (100 atoms): 152 to 422 s each on 16 vCPUs (AMD EPYC).", "r²SCAN+rVV10 force constants in VASP, with no result, 2 runs: 364 to 405 s each on 16 vCPUs (AMD EPYC).", "r²SCAN+rVV10 elastic constants in VASP, with no result: 393 s on 16 vCPUs (AMD EPYC)."]}